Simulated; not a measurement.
{"formula": "V2Fe3Ge2", "space_group": "R3m", "property": "large polarons", "method": {"name": "r²SCAN, by Fröhlich's model and Feynman's solution of it, from the band masses, the Born charges and the vibrations at Γ", "program": "dft", "known_error": "In our tests on six simple semiconductors and halides, the electrons' coupling lay within 20% of the value that follows from measurements in five (listed by Devreese, arXiv:cond-mat/0004497) and was half of it in CuCl (whose measured phonon we took from memory), and holes, edges of d or f bands and compounds of Pb, Bi or Po weren't tested."}, "notes": ["Masses are in electron masses, at the polar phonons' energy from each band edge, and α is the Fröhlich coupling. The model leaves out short-range forces, which can trap a carrier whatever its α.", "Here k is in the reciprocal vectors of the cell that is given.", "The remaining notes are on the crystal's structure and ground state.", "r²SCAN puts the magnetic metals Cr, Fe and Co too low in energy beside many of their compounds, so one that has been made can seem unstable, most of all where that element is among its competing phases.", "In an intermetallic compound, boride, carbide or silicide of a transition metal, the gap in r²SCAN can be too wide as well as too narrow."], "caution": "Some of these results are doubtful; see the notes after them.", "values": {"electron_frohlich_coupling": 0.217, "electron_polaron_binding_meV": 10, "electron_polaron_mass_m_e": 0.61, "hole_frohlich_coupling": 0.394, "hole_polaron_binding_meV": 18, "hole_polaron_mass_m_e": 1.7, "mean_longitudinal_polar_phonon_meV": 47}, "structure": {"cell": {"a": 3.95, "c": 19.143}, "sites": [["V", "3a", 0, 0, 0], ["V", "3a", 0, 0, 0.4904], ["Fe", "3a", 0, 0, 0.1227], ["Fe", "3a", 0, 0, 0.6177], ["Fe", "3a", 0, 0, 0.8707], ["Ge", "3a", 0, 0, 0.2522], ["Ge", "3a", 0, 0, 0.7414]], "relaxed_in": "r²SCAN", "starting_structure": "a calculated one from the Open Quantum Materials Database"}, "ground_state": {"method": "r²SCAN", "program": "dft", "energy_above_hull_meV_per_atom": 86, "magnetic_order": "none"}, "notes_on_the_results": {"notes": ["ε∞ is 33.32 and ε₀ is 74.3, and 1/ε∞ − 1/ε₀, as a mean over directions, is 0.0165. The longitudinal polar modes that screen most lie between 38 and 49 meV.", "Electrons, at the zone-boundary point k = (0, 0.5, 1): the conductivity mass is 0.59, and α uses ⟨√m⟩² = 0.58. Summed over the polar modes, α is 0.22, and with a mean phonon of 47 meV the length √(ħ/2mω) is 11.8 Å. The polaron is bound by 10.1 meV, and its mass is 0.61.", "Holes, at a point near k = (0, 0.02, 0.05): the conductivity mass is 1.6, and α uses ⟨√m⟩² = 1.9, over 3 bands. Summed over the polar modes, α is 0.39, and with a mean phonon of 47 meV the length √(ħ/2mω) is 6.5 Å. The polaron is bound by 18.5 meV, and its mass is 1.7. By direction and band, the masses run from about 0.48 to 8.0 or more, so one mass stands for them only roughly.", "Each band within 0.12 eV of an edge is calculated out to 0.4 Å⁻¹ from it, and interpolated smoothly between the calculated directions. The conductivity mass is from the carriers' mean squared speed in those bands, by Boltzmann's weights. Their kT is set to two fifths of the phonons' energy, so that a parabolic band's current would be carried at that energy.", "For the coupling and the range of masses, a band is taken as a parabola in each direction, which understates α and the polaron's mass where it flattens further out. Where it doesn't reach the phonons' energy, the parabola is fitted where it comes nearest to that, and is rough. In the coupling, a split-off band counts by its Boltzmann factor at 300 K, or is left out if it's over 0.04 eV away and flat in some direction. A polaron's mass is the conductivity mass times the factor that Feynman's whole solution gives for the ellipsoid that best fits its band.", "With so narrow a calculated gap, ε∞ and a light band's mass can be far off, and the polarons' values with them."]}, "run_times": {"this_property": ["r²SCAN DFPT Γ-point phonons, permittivity and Born charges with their ground state (7 atoms, 256 k-points, 256-point k-mesh for the field's response in a reduced basis): 8.3 min on 16 vCPUs (AMD EPYC).", "r²SCAN single point with band energies, 4 runs (7 atoms, 256 k-points): from 18 s (bands at 1 k-point) to 45 s (bands at 197 k-points) on 4 vCPUs (Intel Xeon), summing to 2.3 min.", "Together these used 2.4 vCPU-hours."]}}